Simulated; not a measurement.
{"formula": "Co5Ga3Sn2", "space_group": "Cmcm", "property": "orbital make-up of the electronic states", "method": {"name": "r²SCAN, with Löwdin's projections of the states", "program": "our DFT code", "known_error": "In our tests on 61 crystals, our DFT code and VASP agreed within 0.05 eV on a centre and 1 point on a share nine times in ten, but another choice of orbitals often changes a share by 10 to 60% of itself, and typically moves a centre by 0.1 eV, or by 0.3 for an early metal's d and 0.7 for a metal's p."}, "notes": ["Our DFT code projects the states on free atoms' orbitals, made orthogonal by Löwdin's method, and our own script averages over energy, so counts and shares are approximate.", "A shell's centre is the mean energy of the middle 80% of its filled states, over all its element's atoms, and its marks are the means around their 10% and 90% points. Its count includes its share of the bonds, so a formally empty shell has one too.", "Energies are from the Fermi level, and states are counted down to −12 eV, or −17 for Ga 4s, Ga 4p, Sn 5s and Sn 5p. A shell may have gaps between its marks, so its centre is a mean and needn't be a level. Weight in a distant band can pull a mark far out, and the centre too.", "Densities of states are of both spins, and are converged to about 5%, except beside narrow peaks and in dips. Those at the Fermi level are averaged over about 0.1 eV, so beside a steep edge they take in its tail.", "The rest of the states lies in shells that aren't named, such as most elements' outer s, or in no orbital, as between the atoms. Most metals' empty p shells aren't projected on, so their neighbours' counts and shares take in part of that weight.", "These states are calculated without spin–orbit coupling, which would split Sn 5p.", "The remaining notes are on the crystal's structure and ground state.", "r²SCAN puts the magnetic metals Cr, Fe and Co too low in energy beside many of their compounds, so one that has been made can seem unstable, most of all where that element is among its competing phases. r²SCAN puts grey tin, the reference for Sn, about 0.1 eV per atom too far below white tin, the metal (against the real difference in Mehl et al., arXiv:2010.07168). So a metal's formation energy can be about 0.1 eV too high for each Sn atom, as our fit to measured intermetallics also finds, with a wide scatter. That changes its energy above the hull only where elemental Sn is a competing phase.", "A non-collinear magnetic order, of which none was calculated, may be lower.", "r²SCAN can give a metal moments that are too large, or that the real one lacks, and can choose the wrong order."], "values": {"filled_shells": {"Co 3d": {"electrons_per_atom": 7.9, "centre_eV": -2.0, "lower_mark_eV": -3.9, "upper_mark_eV": -0.5}, "Ga 4s": {"electrons_per_atom": 1.2, "centre_eV": -6.83, "lower_mark_eV": -9.9, "upper_mark_eV": -3.2}, "Ga 4p": {"electrons_per_atom": 2.3, "centre_eV": -3.88, "lower_mark_eV": -8.7, "upper_mark_eV": -1.0}, "Sn 5s": {"electrons_per_atom": 1.4, "centre_eV": -8.14, "lower_mark_eV": -10.8, "upper_mark_eV": -3.5}, "Sn 5p": {"electrons_per_atom": 2.8, "centre_eV": -3.97, "lower_mark_eV": -7.8, "upper_mark_eV": -1.1}}, "states_at_the_fermi_level_per_eV_per_atom": 0.58, "mean_states_per_eV_per_atom_in_ranges_from_the_fermi_level": {"−1.5 to 0 eV": 1.12, "−0.3 to 0 eV": 0.7, "0 to 0.3 eV": 0.42, "0 to 1.5 eV": 0.51}, "shares_at_the_fermi_level_percent": {"Co 3d": 75, "Ga 4p": 9, "Sn 5p": 8, "Ga 4s": 2, "Sn 5s": 1, "the rest": 5}, "states_at_the_fermi_level_per_eV_per_atom_of_its_element": {"Co 3d": 0.88, "Ga 4s": 0.035, "Ga 4p": 0.17, "Sn 5s": 0.032, "Sn 5p": 0.23}}, "structure": {"cell": {"a": 4.165, "b": 12.019, "c": 11.394}, "sites": [["Co", "4c", 0, 0.3366, 0.25], ["Co", "8f", 0, 0.1614, 0.1257], ["Co", "8f", 0, 0.4893, 0.6217], ["Ga", "4a", 0, 0, 0], ["Ga", "8f", 0, 0.3306, 0.016], ["Sn", "4c", 0, 0.6997, 0.25], ["Sn", "4c", 0, 0.9707, 0.25]], "relaxed_in": "r²SCAN", "starting_structure": "a guess, made by putting other elements into another crystal's structure, and relaxing or resizing it with learned potentials"}, "ground_state": {"method": "r²SCAN", "program": "our DFT code", "energy_above_hull_meV_per_atom": 97, "magnetic_order": "antiferromagnetic"}, "notes_on_the_results": {"notes": ["Within 1.5 eV of the Fermi level the density of states, per eV and atom and averaged over about 0.1 eV, is highest (1.43) at −0.60 eV. Within 1.5 eV of the Fermi level it is lowest (0.36) at the upper end of that range.", "The remaining notes are on the crystal's structure and ground state.", "Against the structure on which the magnetic orders were first compared, the lowest one's relaxation shifts atoms by up to 0.10 Å."]}, "run_times": {"this_property": ["Our DFT code, r²SCAN single point with density of states (40 atoms, 81 k-points, 576-point k-mesh for the density of states, spin-polarised): 4.7 min on 16 vCPUs (AMD EPYC)."]}}